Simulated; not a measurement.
{"formula": "Rh4ZnAl3", "space_group": "Pmmm", "property": "orbital make-up of the electronic states", "method": {"name": "r²SCAN, with Löwdin's projections of the states", "program": "our DFT code", "known_error": "In our tests on 61 crystals, our DFT code and VASP agreed within 0.05 eV on a centre and 1 point on a share nine times in ten, but another choice of orbitals often changes a share by 10 to 60% of itself, and typically moves a centre by 0.1 eV, or by 0.3 for an early metal's d and 0.7 for a metal's p."}, "notes": ["Our DFT code projects the states on free atoms' orbitals, made orthogonal by Löwdin's method, and our own script averages over energy, so counts and shares are approximate.", "A shell's centre is the mean energy of the middle 80% of its filled states, over all its element's atoms, and its marks are the means around their 10% and 90% points. Its count includes its share of the bonds, so a formally empty shell has one too.", "In our tests against measurement (in arXiv:1505.05245 and arXiv:2007.11150), r²SCAN put the d states of Zn and Cd 1.6 to 3.2 eV too high.", "Energies are from the Fermi level, and states are counted down to −12 eV, or −17 for Zn 3d and Al 3p. A shell may have gaps between its marks, so its centre is a mean and needn't be a level. Weight in a distant band can pull a mark far out, and the centre too.", "Densities of states are of both spins, and are converged to about 5%, except beside narrow peaks and in dips. Those at the Fermi level are averaged over about 0.1 eV, so beside a steep edge they take in its tail.", "The rest of the states lies in shells that aren't named, such as most elements' outer s, or in no orbital, as between the atoms. Most metals' empty p shells aren't projected on, so their neighbours' counts and shares take in part of that weight."], "structure": {"cell": {"a": 2.975, "b": 4.215, "c": 8.418}, "sites": [["Rh", "1a", 0, 0, 0], ["Rh", "1c", 0, 0, 0.5], ["Rh", "2r", 0, 0.5, 0.2553], ["Zn", "1f", 0.5, 0.5, 0], ["Al", "1h", 0.5, 0.5, 0.5], ["Al", "2s", 0.5, 0, 0.2473]], "relaxed_in": "r²SCAN", "starting_structure": "a calculated one from the Alexandria database"}, "values": {"filled_shells": {"Rh 4d": {"electrons_per_atom": 8.6, "centre_eV": -2.96, "lower_mark_eV": -5.5, "upper_mark_eV": -1.3}, "Zn 3d": {"electrons_per_atom": 10.0, "centre_eV": -7.2, "lower_mark_eV": -7.6, "upper_mark_eV": -6.1}, "Al 3p": {"electrons_per_atom": 2.1, "centre_eV": -4.39, "lower_mark_eV": -7.7, "upper_mark_eV": -1.4}}, "states_at_the_fermi_level_per_eV_per_atom": 0.18, "mean_states_per_eV_per_atom_in_ranges_from_the_fermi_level": {"−1.5 to 0 eV": 0.47, "−0.3 to 0 eV": 0.2, "0 to 0.3 eV": 0.14, "0 to 1.5 eV": 0.33}, "shares_at_the_fermi_level_percent": {"Rh 4d": 68, "Al 3p": 19, "Zn 3d": 1, "the rest": 13}, "states_at_the_fermi_level_per_eV_per_atom_of_its_element": {"Rh 4d": 0.25, "Zn 3d": 0.012, "Al 3p": 0.093}}, "ground_state": {"method": "r²SCAN", "program": "our DFT code", "energy_above_hull_meV_per_atom": 1, "magnetic_order": "none"}, "notes_on_the_results": {"notes": ["Within 1.5 eV of the Fermi level the density of states, per eV and atom and averaged over about 0.1 eV, is highest (1.17) at the lower end of that range. Within 1.5 eV of the Fermi level it is lowest (0.14) at +0.20 eV."]}, "run_times": {"this_property": ["Our DFT code, r²SCAN single point with density of states (8 atoms, 540 k-points, 2,816-point k-mesh for the density of states): 17 s on 16 vCPUs (AMD EPYC)."]}}